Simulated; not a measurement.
{"film": "amorphous InGaZnO₄", "defect": "an oxygen vacancy", "method": "Plane-wave PAW DFT in VASP 6.6.1, with the potentials In_d, Ga_d_GW, Zn, O and H, at 450 eV, in a periodic amorphous cell of about 72 metal atoms, made self-consistent at the one k-point (¼, ¼, ¼). Each run begins with a rough one in PBEsol, which in a charged cell gives a BRMIX warning, as it starts from neutral atoms. Every run is a single point at a structure that r²SCAN relaxed in our DFT code, in a cell that a learned potential had quenched. A defect's structure is a minimum from a search about one site. It needn't be the lowest there, nor its charge the stable one. The cell has one defect for about 100 O, and a uniform background cancels any charge. Its O are matched to the perfect film's by the least movement, which also names any vacant site, and a distance from the defect is from the nearest of that site and its H. r²SCAN and LAK are meta-GGAs, and HSE06 is a screened hybrid. A quadrupole coupling, as NMR sees it, is C_Q = eQV_zz/h, where V_zz is the largest principal value in size of the electric field gradient at the nucleus, with the atoms at rest and no spin. η is that tensor's asymmetry, from 0 to 1, and near 1 the sign of C_Q means little. Q is 2.85783 for ²H, −25.58 for ¹⁷O, 772 for ¹¹⁵In, 107 for ⁷¹Ga and 122 for ⁶⁷Zn, in mb (Pyykkö, Mol. Phys. 116, 1328, 2018), the last good to 8%. The cores are frozen, so their polarisation is left out. The atoms described are any H, any hydroxyl's O, the nearest metal to any H on metal and, where electrons are trapped, the nearby metal or pair of metals whose spheres gain most s electrons in r²SCAN. Beside an H, those must also match the metals that hold the electrons in our DFT code. If that leaves no O or no metal, the most changed one is added, which is that within 4 Å whose 1s level the defect moves most, up or down. In, Ga and Zn count as bonded to O within 2.65, 2.35 and 2.5 Å, and to H within 2.45, 2.2 and 2.25, and H to O within 1.3.", "film's_making": "The film is modelled by 8 cubic, periodic and stoichiometric cells of 168 atoms, with no surface and no hydrogen of their own. A learned potential cooled each from a melt, at 10 K/ps from 1,900 to 700 K, at no pressure. r²SCAN relaxed the cells to zero pressure, though a cube keeps a shear stress of about 1 GPa, and aged them: it put a vacancy (neutral, and +2) or a proton at each O, or a hydride beside each metal atom, relaxed, undid that and relaxed again, and kept any form that was over 0.04 eV lower with no O–O or metal–metal bond. A wider search can still find lower ones. A sputtered or ALD film isn't made so, and its structure may differ.", "known_errors": "Against PySCF's r²SCAN with all electrons in 11 small molecules, the gradients at In, Ga and Zn were on average 10 to 12% too small with the usual potentials, and 2 to 4% with semicore ones, which free the next s and p shells. With either they were about 4% too small at O, and 3% too large at H. In four cells of amorphous InGaZnO₄, semicore potentials raised In's by 10%, Ga's by 9% and Zn's by 4%. No value here is corrected for that. In five defects' cells with the usual potentials, a cutoff of 600 eV or four k-points moved an element's in r²SCAN by under 1% on average. No larger cell was tried, and no second code has repeated a film.", "lab_check": "Against seven measured couplings of Zn, Ga and O in crystalline oxides and hydroxides, r²SCAN's median miss was 20%, which misses our bar of 15%, LAK's 20% and HSE06's 18%. r²SCAN's were 20 to 26% too small at three Ga, 43% at the one Zn, and up to 17% too large at three O. With semicore potentials, which we tried afterwards, its median miss was 18%. We found none at In or H, or in a film.", "series": "Quadrupole couplings: oxygen vacancies in amorphous InGaZnO₄", "cell": {"name": "cell 4, site 73", "atoms_with_no_defect": "In24 Ga24 Zn24 O96", "side_Å": 12.96, "film's_density_g/cm³": 5.84}, "charge": "+2", "metals_about_the_vacant_site_in_the_perfect_film": "In2Ga", "atoms_within_4_Å_of_the_defect_or_described_below,_by_their_numbers_in_this_cell,_xyz_in_Å": "the vacant site: 0.00 0.00 0.00; O 157: 0.69 0.92 1.73; Ga 39: 1.93 0.83 0.33; In 7: -0.60 -0.60 2.31; O 163: -1.92 -1.26 -0.90; In 5: -0.39 -1.03 -2.26; Ga 42: -2.53 0.35 -0.26; O 111: 0.98 -2.19 -1.28; O 122: -2.32 0.23 1.55; O 137: 1.33 2.43 -0.52; O 76: -1.89 1.71 -1.29; O 113: 2.56 0.10 -1.30; O 158: 2.53 -1.05 0.95; Ga 27: 2.71 -1.68 -0.84; In 17: -0.54 3.20 -0.90; O 125: 0.49 0.48 -3.35; O 156: -0.05 -2.56 2.32; In 8: 0.20 2.76 2.73; O 135: -0.89 3.65 1.11", "nuclei": [{"nucleus": "¹⁷O of atom 163", "is": "the most changed O within 4 Å", "neighbours_(and_how_many_O_each_metal_has)": "Ga at 1.84 Å (4 O), In at 2.06 Å (4 O), In at 2.22 Å (6 O)", "from_the_defect_Å": 2.46, "in_the_perfect_film": "Ga at 1.85 Å (4 O), In at 2.10 Å (5 O), In at 2.14 Å (5 O)", "moved_from_there_Å": 0.34, "in_the_perfect_film_in_r²SCAN": {"C_Q_MHz": 5.42, "η": 0.23}, "C_Q_MHz": {"r²SCAN": 5.47, "LAK": 5.01, "HSE06": 5.78}, "η": {"r²SCAN": 0.15, "LAK": 0.15, "HSE06": 0.16}}, {"nucleus": "¹¹⁵In of atom 5", "is": "the most changed metal within 4 Å", "neighbours": "O at 2.04, 2.06, 2.06 and 2.09 Å; nearest metal In at 2.97 Å", "from_the_defect_Å": 2.52, "in_the_perfect_film": "O at 2.06, 2.10, 2.11, 2.19 and 2.21 Å; nearest metal Ga at 3.01 Å", "moved_from_there_Å": 0.34, "in_the_perfect_film_in_r²SCAN": {"C_Q_MHz": -127, "η": 0.63}, "C_Q_MHz": {"r²SCAN": -231, "LAK": -227, "HSE06": -248}, "η": {"r²SCAN": 0.51, "LAK": 0.51, "HSE06": 0.48}}], "other_atoms_within_4_Å": {"columns": "the atom (and its neighbours), its distance from the defect in Å, C_Q in MHz in the perfect film in r²SCAN, the same here in r²SCAN, LAK and HSE06, and η here in r²SCAN", "rows": ["O 157 (In2Ga, was In2Ga2) 2.08 -1.23 5.71 5.33 5.97 0.05", "Ga 39 (5 O, was 6 O) 2.13 -6.5 17.4 17.4 18.1 0.78", "In 7 (4 O, was 5 O) 2.46 -114 -173 -171 -185 0.27", "Ga 42 (4 O) 2.57 19.8 12.9 12.8 13.4 0.84", "O 111 (InGa2) 2.72 5.23 5.31 4.82 5.56 0.38", "O 122 (InGa2) 2.80 4.78 5.51 5.11 5.75 0.20", "O 137 (In2Ga) 2.81 3.48 3.95 3.64 4.18 0.04", "O 76 (In2Ga) 2.86 5.38 5.05 4.68 5.31 0.65", "O 113 (InGa2) 2.88 2.82 4.25 4.01 4.42 0.32", "O 158 (InGa2Zn) 2.90 -2.45 2.22 2.11 2.33 0.62", "Ga 27 (4 O) 3.30 -19.3 -20.5 -20.6 -21.5 0.35", "In 17 (4 O) 3.37 221 178 176 189 0.95", "O 125 (In3) 3.42 4.62 5.01 4.52 5.31 0.67", "O 156 (In2Ga) 3.46 5.27 5.57 5.17 5.84 0.62", "In 8 (5 O) 3.89 -126 -80 -79 -85 0.89", "O 135 (In3Ga) 3.91 -1.36 -1.47 -1.29 -1.63 0.53"]}, "run_times": ["r²SCAN ground state, with core levels and field gradients, in VASP, 2 runs (167 to 168 atoms): 574 to 1,881 s each on 16 vCPUs (AMD EPYC, Intel Xeon).", "LAK ground state, with core levels and field gradients, in VASP (167 atoms): 814 s on 16 vCPUs (AMD EPYC).", "HSE06 ground state, with core levels and field gradients, in VASP (167 atoms): 3,455 s on 16 vCPUs (Intel Xeon)."]}